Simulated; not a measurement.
{"formula": "GaV4Se8", "space_group": "F-43m", "property": "relaxed structure and ground state", "method": {"name": "SCAN", "program": "VASP 6.6.1", "in_general": "The crystal is relaxed with density functional theory in VASP, a plane-wave PAW code, using SCAN, a meta-GGA functional, with spin. DFT starts from a learned potential's guess (PET-MAD or PET-OMat) where that lies near the starting structure, and from the starting structure too where the guess goes far. A few collinear magnetic orders are tried wherever a moment survives, and the relaxation keeps the starting symmetry unless such an order lowers it. All this is at 0 K, for perfectly ordered crystals, without zero-point energy, spin–orbit coupling, a Hubbard U or long-range dispersion forces. VASP gives the energies, forces and stresses, and our own optimiser moves the atoms and the cell, with the stress corrected for the finite cutoff.", "caveats": ["The ground state's runs didn't search the filling of the open d or f shell, so a state of lower energy, perhaps with a gap, may have been missed."]}, "notes": ["The V ions lie on a symmetry axis with their d level partly filled, and no run started from a Jahn–Teller distortion that alternates from ion to ion. So SCAN could have missed a gap that needs such a distortion, or an order of the orbitals or charges."], "values": {"volume_Å3_per_atom": 20.27, "density_g_per_cm3": 5.7, "formation_energy_eV_per_atom": -0.869, "band_gap_eV": 0.0, "magnetic_order": "ferromagnetic", "net_spin_moment_μB_per_formula_unit": 5.0, "largest_atomic_spin_moment_μB": 1.28}, "structure": {"cell": {"a": 10.177}, "sites": [["Ga", "4a", 0, 0, 0], ["V", "16e", 0.3963, 0.3963, 0.3963], ["Se", "16e", 0.1368, 0.1368, 0.1368], ["Se", "16e", 0.6309, 0.6309, 0.6309]], "relaxed_in": "SCAN", "starting_structure": "a measured one from the Crystallography Open Database", "before_relaxation": {"space_group": "F-43m", "cell": {"a": 10.135}, "sites": [["Ga", "4a", 0, 0, 0], ["V", "16e", 0.3966, 0.3966, 0.3966], ["Se", "16e", 0.1363, 0.1363, 0.1363], ["Se", "16e", 0.6322, 0.6322, 0.6322]]}}, "measured": ["Measured at an unlisted temperature: a = 10.135 Å (Haeuseler et al., International Journal of Inorganic Materials 3, 409, 2001; COD 1526225). The relaxed volume is 1.2% larger. In the measured cell, the relaxed fractional coordinates put every atom within 0.03 Å of its measured place."], "notes_on_the_results": {"notes": ["Relaxed GaV₄Se₈: space group F-43m, 13 atoms in the primitive cell, 20.27 Å³ per atom, 5.70 g/cm³", "Neighbours: Ga has 4 Se at 2.41 Å [GaSe₄ tetrahedron]. V has 6 Se (3 at 2.42 and 3 at 2.68 Å) and 3 V at 2.98 Å [VSe₆ octahedron, uneven bonds, angles 75 to 102°]. Se1 has 1 Ga at 2.41 Å and 3 V at 2.68 Å. Se2 has 3 V at 2.42 Å.", "Formation energy: −0.869 eV per atom, from α-Ga (space group Cmce), bcc V (space group Im-3m, ferromagnetic in SCAN, unlike the real metal) and trigonal Se (space group P3_121).", "Magnetism: ferromagnetic, with a net moment of 5.00 μB per formula unit (μ₀M = 0.221 T). The moments within atomic spheres, whose radii are about 0.4 of each atom's shortest bond and so grow with it, are V 1.28, Se1 −0.07, Se2 −0.13 μB.", "This is the lowest state found from six collinear starts. On the structure relaxed from parallel spins, rougher runs with fewer k-points give the states these energies in meV per V, by the share of V–V pairs that are opposed: parallel, 0; none at 2.98 Å, 2/3 at 4.21 Å and 2/3 at 6.26 Å, +11.8; 2/3 at 2.98 Å, none at 4.21 Å and 2/3 at 6.26 Å, +110; 2/3 at 2.98 Å, 2/3 at 4.21 Å and 2/3 at 6.26 Å, +123. With the full k-points, and relaxed only where that promised a gain, the best other state lies 11.6 meV per V higher. The list leaves out further states, from +126 up.", "Band gap (SCAN): none, or under 0.05 eV, as the valence and conduction bands touch or nearly do. The density of states at the Fermi level, averaged over about 0.1 eV, is 0.05 per eV per atom. Its spin polarisation is 73%, in favour of the minority spin. It is a half-metal: the majority spin has a gap of 1.09 eV, with the Fermi level 0.91 eV above the gap's lower edge. But the average reaches an edge of that gap, so the polarisation isn't a half-metal's 100% in the other spin, and the crystal may only be near one."]}, "run_times": {"this_calculation": ["VASP, SCAN single point, 4 runs (13 atoms, light settings): from 5.6 min (5×5×5 k-mesh) to 69 min (5×5×5 k-mesh, spin-polarised) on 4 vCPUs (AMD EPYC), summing to 1.7 h.", "VASP, SCAN single point, 8 runs (spin-polarised): from 28 min (13 atoms, 128 k-points) to 3.8 h (26 atoms, 108 k-points) on 16 vCPUs, summing to 9.5 h.", "The learned potential PET-OMat, finite-difference Hessian to precondition DFT's relaxation, 2 runs: 11 s (13 atoms) and 17 s (26 atoms) on 4 vCPUs.", "VASP, SCAN relaxation (13 atoms, 5×5×5 k-mesh, spin-polarised, 4 steps): 37 min on 16 vCPUs (Intel Xeon).", "VASP, SCAN relaxation (26 atoms, 36 k-points, spin-polarised, 6 steps): 1.9 h on 32 vCPUs (AMD EPYC).", "VASP, SCAN single point with band energies (13 atoms, 6×6×6 k-mesh, bands at 92 k-points, spin-polarised): 65 min on 16 vCPUs (AMD EPYC).", "Together these used 248 vCPU-hours."]}}